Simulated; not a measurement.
{"formula": "C20H20Cl2N2O4", "space_group": "P-1", "property": "Bader charges", "method": {"name": "r²SCAN+rVV10, with Bader's analysis of the density", "program": "our DFT code", "known_error": "In our tests on over 100 crystals, our DFT code's and VASP's mean charges of an element differed by 0.01 e in the median, and by about 0.3 e at most, in perchlorates, where our DFT code's match a calculation with all the electrons."}, "notes": ["Sites are numbered by element in the order of the structure's list, and are given only where an element's atoms differ by 0.05 e or more.", "A Bader charge is not an oxidation state: in a salt it's usually smaller, and in an alloy it also counts how the atoms share the space.", "Our own script averages the atoms' charges, and gives any maximum of the density on a bond between two like atoms of a non-metal or metalloid to those atoms."], "caution": "The crystal's structure or ground state is in some doubt; see the notes after the results.", "structure": {"cell": {"a": 7.494, "b": 8.156, "c": 8.354, "alpha": 66.09, "beta": 80.16, "gamma": 87.01}, "sites": [["C", "2i", 0.0193, 0.2424, 0.0099], ["C", "2i", 0.0764, 0.2613, 0.8228], ["C", "2i", 0.0741, 0.7999, 0.6405], ["C", "2i", 0.1455, 0.2736, 0.1004], ["C", "2i", 0.1563, 0.8089, 0.8995], ["C", "2i", 0.2047, 0.8305, 0.7233], ["C", "2i", 0.3357, 0.3319, 0.0176], ["C", "2i", 0.3788, 0.5411, 0.3701], ["C", "2i", 0.4237, 0.3463, 0.4861], ["C", "2i", 0.4555, 0.6812, 0.396], ["H", "2i", 0.0335, 0.7795, 0.2236], ["H", "2i", 0.0979, 0.8151, 0.5037], ["H", "2i", 0.1132, 0.4007, 0.7339], ["H", "2i", 0.1956, 0.1813, 0.8113], ["H", "2i", 0.194, 0.2682, 0.338], ["H", "2i", 0.2557, 0.8315, 0.9691], ["H", "2i", 0.3381, 0.4634, 0.907], ["H", "2i", 0.3396, 0.8748, 0.6503], ["H", "2i", 0.4021, 0.2398, 0.9619], ["H", "2i", 0.4121, 0.3418, 0.1129], ["O", "2i", 0.2797, 0.561, 0.2597], ["O", "2i", 0.347, 0.2246, 0.4664], ["N", "2i", 0.0942, 0.2503, 0.2703], ["Cl", "2i", 0.4093, 0.9015, 0.2602]], "relaxed_in": "r²SCAN+rVV10", "starting_structure": "a measured one from the Crystallography Open Database"}, "values": {"mean_charges_e": {"C": 0.28, "H": 0.13, "O": -1.21, "N": -1.38, "Cl": -0.29}, "charges_of_unlike_sites_e": {"C1": 0.03, "C2": -0.01, "C3": 0.47, "C4": 0.51, "C5": -0.02, "C6": 0.01, "C7": -0.01, "C8": 0.96, "C9": 0.9, "C10": -0.01, "H1": 0.06, "H2": 0.12, "H3": 0.03, "H4": 0.04, "H5": 0.57, "H6": 0.11, "H7": 0.05, "H8": 0.14, "H9": 0.07, "H10": 0.07}, "mean_basin_volumes_Å3": {"C": 9.5, "H": 5.7, "O": 16.6, "N": 13.3, "Cl": 28.2}}, "ground_state": {"method": "r²SCAN+rVV10", "program": "our DFT code", "energy_above_hull_meV_per_atom": 246, "magnetic_order": "none"}, "notes_on_the_results": {"notes": ["The remaining notes are on the crystal's structure and ground state.", "In our tests on crystals of molecules, so narrow a gap in r²SCAN+rVV10 was typically 25 to 40% narrower than HSE06's, which may itself be too narrow."]}, "run_times": {"this_property": ["Our DFT code, r²SCAN+rVV10 single point with Bader charges (48 atoms, 96 k-points): 35 s on 16 vCPUs (AMD EPYC)."]}}